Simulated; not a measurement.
{"formula": "In2TaNb2S6", "space_group": "R32", "property": "Bader charges", "method": {"name": "r²SCAN+rVV10, with Bader's analysis of the density", "program": "our DFT code", "known_error": "In our tests on over 100 crystals, our DFT code's and VASP's mean charges of an element differed by 0.01 e in the median, and by about 0.3 e at most, in perchlorates, where our DFT code's match a calculation with all the electrons."}, "notes": ["A Bader charge is not an oxidation state: in a salt it's usually smaller, and in an alloy it also counts how the atoms share the space.", "Our own script averages the atoms' charges, and gives any maximum of the density on a bond between two like atoms of a non-metal or metalloid to those atoms.", "Electrons between the atoms, as in an electride, count as an atom's unless the density has a maximum there.", "The values leave out spin–orbit coupling."], "structure": {"cell": {"a": 5.795, "c": 24.474}, "sites": [["In", "6c", 0, 0, 0.1493], ["Ta", "3a", 0, 0, 0], ["Nb", "6c", 0, 0, 0.3331], ["S", "18f", 0.0011, 0.3336, 0.0635]], "relaxed_in": "r²SCAN+rVV10", "starting_structure": "a calculated one, made by putting other elements into a structure from the Materials Project or the Crystallography Open Database and relaxing it with the learned potential PET-OMat"}, "values": {"mean_charges_e": {"In": 0.66, "Ta": 1.74, "Nb": 1.58, "S": -1.04}, "mean_basin_volumes_Å3": {"In": 28.6, "Ta": 13.0, "Nb": 13.1, "S": 23.0}}, "ground_state": {"method": "r²SCAN+rVV10", "program": "our DFT code", "energy_above_hull_meV_per_atom": 16, "magnetic_order": "none"}, "run_times": {"this_property": ["Our DFT code, r²SCAN+rVV10 single point with Bader charges (11 atoms, 392 k-points): 12 s on 16 vCPUs (AMD EPYC)."]}}